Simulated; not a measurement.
{"formula": "LiBeAs", "space_group": "P4/nmm", "property": "orbital make-up of the electronic states", "method": {"name": "r²SCAN, with Löwdin's projections of the states", "program": "our DFT code", "known_error": "In our tests on 61 crystals, our DFT code and VASP agreed within 0.05 eV on a centre and 1 point on a share nine times in ten, but another choice of orbitals often changes a share by 10 to 60% of itself, and typically moves a centre by 0.1 eV, or by 0.3 for an early metal's d and 0.7 for a metal's p."}, "notes": ["Our DFT code projects the states on free atoms' orbitals, made orthogonal by Löwdin's method, and our own script averages over energy, so counts and shares are approximate.", "A shell's centre is the mean energy of the middle 80% of its filled states, over all its element's atoms, and its marks are the means around their 10% and 90% points. Its count includes its share of the bonds, so a formally empty shell has one too.", "Energies are from the valence-band top, and states are counted down to −17 eV. A shell may have gaps between its marks, so its centre is a mean and needn't be a level. Weight in a distant band can pull a mark far out, and the centre too.", "The shares of the highest filled and the lowest empty state are means over any states that are degenerate with them. Those within 0.3 eV can differ, since a flatter band nearby can outweigh that state.", "The remaining notes are on the crystal's structure and ground state.", "The gap in r²SCAN is typically 20 to 30% too narrow, by our tests."], "caution": "Some of these results are doubtful; see the notes after them.", "structure": {"origin_choice": 2, "cell": {"a": 3.738, "c": 6.193}, "sites": [["Li", "2c", 0.25, 0.25, 0.3494], ["Be", "2a", 0.75, 0.25, 0], ["As", "2c", 0.25, 0.25, 0.7776]], "relaxed_in": "r²SCAN", "starting_structure": "a measured one from the Crystallography Open Database"}, "values": {"filled_shells": {"As 4s": {"electrons_per_atom": 1.4, "centre_eV": -10.84, "lower_mark_eV": -12.4, "upper_mark_eV": -4.6}, "As 4p": {"electrons_per_atom": 4.0, "centre_eV": -3.13, "lower_mark_eV": -5.5, "upper_mark_eV": -1.0}}, "shares_within_0.3_eV_of_the_valence_band_top_percent": {"As 4p": 92, "As 4s": 1, "the rest": 8}, "shares_within_0.3_eV_of_the_conduction_band_bottom_percent": {"As 4s": 23, "As 4p": 3, "the rest": 74}, "shares_of_the_highest_filled_state_percent": {"As 4p": 95, "the rest": 5}, "shares_of_the_lowest_empty_state_percent": {"As 4s": 22, "As 4p": 1, "the rest": 76}}, "ground_state": {"method": "r²SCAN", "program": "our DFT code", "energy_above_hull_meV_per_atom": 0, "magnetic_order": "none"}, "notes_on_the_results": {"notes": ["The rest of the states lies in shells that aren't named, such as most elements' outer s, or in no orbital, as between the atoms. At the conduction-band bottom it is so large that the named shells are a poor description. Most metals' empty p shells aren't projected on, so their neighbours' counts and shares take in part of that weight.", "The remaining notes are on the crystal's structure and ground state.", "Learned potentials relaxed some other structures of this formula and put them higher, and DFT didn't calculate them, so one may still be lower."]}, "run_times": {"this_property": ["Our DFT code, r²SCAN single point with density of states (6 atoms, 196 k-points, 2,025-point k-mesh for the density of states): 6 s on 4 vCPUs (AMD EPYC)."]}}